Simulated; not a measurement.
{"formula": "Hf2InC", "space_group": "P6_3/mmc", "property": "the elastic constants, and the bulk, shear and Young's moduli, in a hybrid", "method": {"name": "small strains in a hybrid, starting from the crystal as relaxed in r²SCANh", "program": "dft", "run_in": "r²SCANh", "as_run": ["The DFT code strained the relaxed crystal in r²SCANh. Its stresses are corrected for a coarse k-mesh by runs of r²SCAN. r²SCAN has next to no gap there, so a second coarse mesh checks that correction. With unscreened exchange a metal's shear constants may be further off."], "in_general": "The crystal is strained slightly along each independent direction, in the hybrid that relaxed it and its own magnetic order. Each cell's atoms are relaxed on a coarse k-mesh, and r²SCAN's change of stress on a fine one corrects for that, except in a magnetic or correlated insulator, or where a strain nearly closes r²SCAN's gap. The moduli are Hill's means at 0 K. The DFT code relaxes the crystal and each strained cell's atoms, and gives the stresses. Our own scripts combine them and fit the constants.", "caveats": ["Those differ slightly, which adds to the error of any difference between the runs, and can by itself fail a check."]}, "caution": "Some of these results are doubtful; see the notes after them.", "structure": {"cell": {"a": 3.314, "c": 14.77}, "sites": [["Hf", "4f", "1/3", "2/3", 0.5822], ["In", "2c", "1/3", "2/3", 0.25], ["C", "2a", 0, 0, 0]], "relaxed_in": "r²SCANh", "starting_structure": "a calculated one from the Materials Project"}, "values": {"bulk_modulus_in_GPa": 143, "shear_modulus_in_GPa": 107, "Young's_modulus_in_GPa": 256}, "notes_on_the_results": {"notes": ["The DFT code strained the relaxed crystal in r²SCANh. Its stresses are corrected for a coarse k-mesh by runs of r²SCAN. r²SCAN has next to no gap there, so a second coarse mesh checks that correction. With unscreened exchange a metal's shear constants may be further off.", "Elastic constants in GPa (atoms relaxed under strains of about 2%, x along a and y in the plane of a and b): C₁₁ = 305, C₁₂ = 65.9, C₁₃ = 67.3, C₃₃ = 275, C₄₄ = 94.2.", "A polycrystal, by Hill's mean: bulk modulus 143 GPa, shear modulus 107 GPa, Young's modulus 256 GPa, Poisson's ratio 0.20.", "With 128 k-points on the coarse mesh in place of 98, the bulk and shear moduli are 143 and 104 GPa, and single strains' stiffnesses move by up to 5%.", "Held at r²SCANh's lattice and not its own, and with its atoms relaxed, r²SCAN gives a bulk modulus of 140 GPa and a shear modulus of 101 GPa."], "on_the_method": {"caveats": ["With 128 k-points on the coarse mesh in place of 98, the bulk and shear moduli are 143 and 104 GPa, and single strains' stiffnesses move by up to 5%."]}}, "run_times": {"this_calculation": ["r²SCAN relaxation in a fixed cell for the elastic constants, 5 runs (8 atoms, 2,000 k-points): from 17 s (3 steps) to 3.2 min (5 steps) on 16 vCPUs, summing to 7.5 min.", "r²SCANh relaxation in a fixed cell for the elastic constants, 4 runs (8 atoms, 98 k-points): from 66 s (3 steps) to 2.6 min (4 steps) on 16 vCPUs (AMD EPYC), summing to 8.7 min.", "r²SCAN single point for the elastic constants, 8 runs (8 atoms): from 4 s (98 k-points) to 15 s (128 k-points) on 4 vCPUs, summing to 64 s.", "r²SCAN single point for the elastic constants, 2 runs (8 atoms, 2,000 k-points): 14 to 36 s each on 4 vCPUs.", "r²SCAN single point for the elastic constants, 2 runs (8 atoms, 2,000 k-points): 17 to 22 s each on 16 vCPUs (AMD EPYC).", "r²SCANh single point for the elastic constants, 4 runs (8 atoms, 128 k-points): 32 to 54 s each on 16 vCPUs, summing to 2.8 min.", "Together these used 5.3 vCPU-hours."]}}